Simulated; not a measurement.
{"formula": "Ti2NbMo3", "space_group": "Cmmm", "property": "orbital make-up of the electronic states", "method": {"name": "r²SCAN, with Löwdin's projections of the states", "program": "our DFT code", "known_error": "In our tests on 61 crystals, our DFT code and VASP agreed within 0.05 eV on a centre and 1 point on a share nine times in ten, but another choice of orbitals often changes a share by 10 to 60% of itself, and typically moves a centre by 0.1 eV, or by 0.3 for an early metal's d and 0.7 for a metal's p."}, "notes": ["Our DFT code projects the states on free atoms' orbitals, made orthogonal by Löwdin's method, and our own script averages over energy, so counts and shares are approximate.", "A shell's centre is the mean energy of the middle 80% of its filled states, over all its element's atoms, and its marks are the means around their 10% and 90% points. Its count includes its share of the bonds, so a formally empty shell has one too.", "Energies are from the Fermi level, and states are counted down to −17 eV. A shell may have gaps between its marks, so its centre is a mean and needn't be a level. Weight in a distant band can pull a mark far out, and the centre too.", "Densities of states are of both spins, and are converged to about 5%, except beside narrow peaks and in dips. Those at the Fermi level are averaged over about 0.1 eV, so beside a steep edge they take in its tail.", "The rest of the states lies in shells that aren't named, such as most elements' outer s, or in no orbital, as between the atoms. Most metals' empty p shells aren't projected on, so their neighbours' counts and shares take in part of that weight."], "values": {"filled_shells": {"Ti 3d": {"electrons_per_atom": 2.8, "centre_eV": -1.39, "lower_mark_eV": -3.2, "upper_mark_eV": -0.2}, "Nb 4d": {"electrons_per_atom": 4.3, "centre_eV": -2.1, "lower_mark_eV": -3.7, "upper_mark_eV": -0.4}, "Mo 4d": {"electrons_per_atom": 5.4, "centre_eV": -1.78, "lower_mark_eV": -3.4, "upper_mark_eV": -0.3}}, "states_at_the_fermi_level_per_eV_per_atom": 1.38, "mean_states_per_eV_per_atom_in_ranges_from_the_fermi_level": {"−1.5 to 0 eV": 1.39, "−0.3 to 0 eV": 1.58, "0 to 0.3 eV": 1.07, "0 to 1.5 eV": 0.6}, "shares_at_the_fermi_level_percent": {"Mo 4d": 49, "Ti 3d": 30, "Nb 4d": 8, "the rest": 13}, "states_at_the_fermi_level_per_eV_per_atom_of_its_element": {"Ti 3d": 1.23, "Nb 4d": 0.69, "Mo 4d": 1.35}}, "structure": {"cell": {"a": 4.499, "b": 13.448, "c": 6.362}, "sites": [["Ti", "2a", 0, 0, 0], ["Ti", "2d", 0, 0, 0.5], ["Ti", "4i", 0, 0.3335, 0], ["Nb", "4j", 0, 0.3356, 0.5], ["Mo", "4l", 0, 0.5, 0.2499], ["Mo", "8n", 0, 0.1671, 0.2506]], "relaxed_in": "r²SCAN", "starting_structure": "a calculated one from the Alexandria database"}, "ground_state": {"method": "r²SCAN", "program": "our DFT code", "energy_above_hull_meV_per_atom": 73, "magnetic_order": "none"}, "notes_on_the_results": {"notes": ["Within 1.5 eV of the Fermi level the density of states, per eV and atom and averaged over about 0.1 eV, is highest (1.65) at −0.50 eV. It stays above half of that from −2.23 to +0.23 eV, which reaches beyond those 1.5 eV. Within 1.5 eV of the Fermi level it is lowest (0.27) at +1.35 eV."]}, "run_times": {"this_property": ["Our DFT code, r²SCAN single point with density of states (12 atoms, 384 k-points, 2,816-point k-mesh for the density of states): 59 s on 16 vCPUs (AMD EPYC)."]}}